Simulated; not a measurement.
{"formula": "Sr2ScSbO6", "space_group": "P2_1/c", "property": "electronic permittivity and Born charges", "method": {"name": "HSE06 perturbation theory, with the ions held, on the structure from r²SCAN", "program": "dft", "known_error": "In our tests of HSE06 on 19 crystals without moments, the electronic permittivity was typically 2% from the measured one, and at worst 35% too low."}, "notes": ["Those differ slightly, which adds to the error of any difference between the runs, and can by itself fail a check.", "The indices and the reflectance, at normal incidence, hold well below the gap and above the vibrations, and the polarisability is by Clausius and Mossotti's relation. A single permittivity is a mean over directions, and the single index and the reflectance follow from the mean electronic permittivity. The principal indices are listed lowest first, and the birefringence is their spread.", "Tensors have x along a and y in the plane of a and b, and a Born tensor is that of the atom at its site's listed position, with a row for each direction of the field. An element's sites are numbered in the structure's order.", "The structure's stability wasn't tested in HSE06.", "The values leave out spin–orbit coupling.", "The remaining notes are on the crystal's structure and ground state.", "The gap in r²SCAN is typically 20 to 30% too narrow, by our tests."], "caution": "Some of these results are doubtful; see the notes after them.", "structure": {"cell": {"a": 5.7, "b": 5.689, "c": 9.848, "beta": 125.3}, "sites": [["Sr", "4e", 0.254, 0.0167, 0.7503], ["Sc", "2a", 0, 0, 0], ["Sb", "2d", 0.5, 0, 0.5], ["O", "4e", 0.2001, 0.0074, 0.2568], ["O", "4e", 0.2641, 0.7212, 0.0296], ["O", "4e", 0.3098, 0.2333, 0.0297]], "relaxed_in": "r²SCAN", "starting_structure": "a calculated one from the Materials Project"}, "values": {"electronic_permittivity": 3.72, "refractive_index": 1.93, "principal_refractive_indices": [1.925, 1.925, 1.933], "birefringence": 0.009, "reflectance_below_the_gap": 0.1, "electronic_polarisability_Å3_per_formula_unit": 14.8, "electronic_permittivity_tensor": [[3.74, 0, 0], [0, 3.7, 0], [0, 0, 3.71]], "born_charges_e": [{"site": "Sr", "mean": 2.51, "tensor": [[2.56, -0.08, -0.01], [-0.08, 2.5, 0], [0.01, 0, 2.49]]}, {"site": "Sc", "mean": 4.21, "tensor": [[4.24, -0.14, 0.27], [0.11, 4.17, 0.03], [-0.21, 0.04, 4.21]]}, {"site": "Sb", "mean": 4.97, "tensor": [[4.97, -0.1, -0.2], [0.07, 4.96, -0.03], [0.15, -0.03, 4.97]]}, {"site": "O1", "mean": -2.37, "tensor": [[-1.91, -0.01, -0.01], [-0.04, -1.8, 0], [0.02, 0, -3.39]]}, {"site": "O2", "mean": -2.37, "tensor": [[-2.62, 0.77, -0.02], [0.77, -2.64, 0.04], [0, 0.02, -1.84]]}, {"site": "O3", "mean": -2.37, "tensor": [[-2.63, -0.75, 0], [-0.79, -2.62, 0.01], [0.01, 0.03, -1.84]]}]}, "ground_state": {"method": "r²SCAN", "program": "dft", "energy_above_hull_meV_per_atom": 0, "magnetic_order": "none"}, "notes_on_the_results": {"notes": ["The field's k-mesh was a little too coarse. So HSE06's response is corrected by two thirds of the change that r²SCAN shows from that mesh to a converged one, since HSE06's electronic permittivity changed by about that share in our tests. Uncorrected, the mean electronic permittivity is 3.69."]}, "run_times": {"this_property": ["HSE06 single point (20 atoms, 12 k-points): 11 s on 16 vCPUs (AMD EPYC).", "HSE06 DFPT permittivity and Born charges with their ground state (20 atoms, 12 k-points): 7.4 min on 16 vCPUs (AMD EPYC).", "r²SCAN DFPT permittivity and Born charges with their ground state (20 atoms, 12 k-points): 38 s on 16 vCPUs (AMD EPYC).", "r²SCAN DFPT permittivity and Born charges with their ground state (20 atoms, 36 k-points, further k-points of its own for the field's response): 17 s on 16 vCPUs (AMD EPYC).", "Together these used 2.3 vCPU-hours."]}}